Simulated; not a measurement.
{"guest": "N", "face": "hexagonal MoSi₂(10-11)", "about": "N on the face and between the atoms under it. That bears on whether it gathers at the face of a growing film of MoSi2, or is buried in it. The face was cut from the crystal with a = 4.61, c = 6.60 Å, with Si outermost.", "coverage": "4 N atoms in the cell, or 5.6 on each nm². One goes under the face while the others stay on their sites.", "method": "Plane-wave PAW DFT in VASP 6.6.1, with its usual datasets at 450 eV. rev-vdW-DF2 made the structures, from the proposals of the learned potential PET-MAD. RPBE, BEEF-vdW and r²SCAN+rVV10 are single points on those, with all lengths scaled to each one's own lattice. The face is an ideal one, in a small cell with no other defect, and energies are electronic unless they say otherwise. The slab is Mo18Si40, 10.2 Å thick with its lowest 18 atoms held, in a cell of 0.71 nm² by 23.8 Å. Its k-mesh is 3×3 for structures and 4×4 shifted for energies, which are extrapolated from a Gaussian smearing of 0.2 eV, and have a dipole correction. The slab's runs have no spin, and each state was tested for a magnet from one start in rev-vdW-DF2. Against rev-vdW-DF2's, lengths are +0.5% in RPBE, +0.0% in BEEF-vdW, -0.5% in r²SCAN+rVV10. A depth is measured from the surface that a ball of radius 4 Å traces as it rolls over the film's nuclei. An atom is on the face where that is negative, shallow down to 2.15 Å, and deep from there to 4.3 Å.", "search": "PET-MAD relaxed 64 layers on the lone atom's sites, and DFT 2 of them. The layer is the lowest whose atoms all stay apart and on the face. It was then lowered by 2 moves of a single atom each to a better site on the face. The atom that goes under is PET-MAD's most weakly bound, among those whose removal moves no other by over 0.9 Å, if there are any. PET-MAD relaxed 480 starts of that atom, on the face and under it, and found 128 minima that leave the other atoms on their sites. DFT relaxed the lowest few of each zone, and also started in up to three shallow holes where PET-MAD has no minimum. A zone's state is the lowest that ended there. Any structure in which whole planes of the film had slid was set aside, even if lower, since these values are for the unfaulted film. PET-MAD then tried 96 bands between near minima, and 48 pushes of the atom. A top is the highest saddle that DFT converged on the lowest route that was found between two states, and was followed down on both sides. A route may begin at any site on the face whose depth is less than −0.8 Å, since moves along the face are taken to be easier. A lower state or route may exist, and a hop this near the face needn't have the bulk's barrier. Last, as a test, each buried state with a film atom over 0.6 Å off its clean site was shaken at random, by about 0.08 Å an atom, and relaxed again. One such shake can miss an unstable state.", "known_errors": ["Our check against measurements, mostly quoted ones, had only lone atoms in pure metals, with no halogen and only two on a lattice site. It added the interstitials' zero-point energies. For the deepest H's energy against the enthalpy of solution in the bulk, in 14 cases (H), rev-vdW-DF2 was off by a mean 0.11 eV (24% of their mean size), and by 21% in the changes between them, which met our mark. The first figure is 42% in RPBE, 52% in BEEF-vdW and 23% in r²SCAN+rVV10. For the face's state against the deepest, beside the enthalpy of segregation, in 15 cases (C, S, Si and H), rev-vdW-DF2 was off by a mean 0.29 eV (23% of their mean size), and by 56% in the changes between them, which missed our mark. The first figure is 25% in RPBE, 25% in BEEF-vdW and 30% in r²SCAN+rVV10. Those on a lattice site were off by 0.70 eV (50%) and 0.75 eV (79%), against measurements that we had marked beforehand as weak.", "For the barriers against measured ones, most of which are of diffusion in the bulk and were set beside the inner hop's, in 15 cases (C, H, N and O), rev-vdW-DF2 was off by a mean 0.24 eV (18% of their mean size), and by 34% in the changes between them, which missed our mark. The first figure is 17% in RPBE, 19% in BEEF-vdW and 19% in r²SCAN+rVV10.", "In random samples, the differences between a case's states and tops moved by a mean 0.01 eV (1% of their mean size) and at most 0.10 eV, in 174 cases, with two more k-points each way in rev-vdW-DF2. Lone atoms' formation energies then moved by a mean 0.01 eV (1% of their mean size) and at most 0.14 eV, in 171 cases. The Bader charges' grid wasn't tested.", "Our DFT code, a second code with its own datasets, differed on the energies between states and tops by a mean 0.02 eV (1% of their mean size) and at most 0.14 eV, in 122 cases, and in r²SCAN+rVV10 by a mean 0.02 eV (1% of their mean size) and at most 0.15 eV, in 122 cases. It didn't repeat the formation energies.", "On lattice sites, a larger slab moved those differences in rev-vdW-DF2 by a mean 0.11 eV (13% of their mean size) and at most 0.53 eV, in 18 cases, and the formation energies by a mean 0.09 eV (5% of their mean size) and at most 0.59 eV, in 20 cases.", "Between the atoms, a larger slab moved those differences in rev-vdW-DF2 by a mean 0.08 eV (4% of their mean size) and at most 0.37 eV, in 9 cases, and the formation energies by a mean 0.05 eV (4% of their mean size) and at most 0.20 eV, in 9 cases.", "With three times the starts, on the same potential, 1 of 119 states and 1 of 15 tops were new or over 0.05 eV lower."], "states": {"on the face": {"mean_formation_energy_eV": {"from": "NH3 less 3/2 H2, in the gas", "rev-vdW-DF2": 0.06, "RPBE": 0.55, "BEEF-vdW": 0.21, "r²SCAN+rVV10": 0.14, "range": "0.49 eV, 204% of their mean size", "signs": "agree"}, "in_rev-vdW-DF2": {"depth_Å": -0.27, "height_over_the_clean_face's_outermost_atoms_Å": -0.03, "nearest_neighbours_Å": {"Si": [1.85, 1.87, 1.9], "Mo": [2.29]}, "nearest_other_guest_Å": 2.72, "bader_charge_e": -2.01, "largest_move_of_a_film_atom_Å": 1.44, "strain_energy_of_the_film_without_its_guests_on_the_structures_mesh_eV": 3.81, "wavenumbers_cm-1": "404 484 603", "it_and_its_neighbours_Å": "N 0.00 0.00 -0.03; Si 1.46 0.33 -1.11; Si -0.56 1.56 0.84; Si -0.93 -1.56 -0.58; Mo -1.11 0.80 -1.86; N -2.06 1.76 -0.23; N 3.63 2.57 0.60; N 0.62 2.86 0.03"}}, "shallow": {"energy_over_that_on_the_face_eV": {"rev-vdW-DF2": 0.67, "RPBE": 0.64, "BEEF-vdW": 0.71, "r²SCAN+rVV10": 0.66, "range": "0.07 eV, 10% of their mean size", "signs": "agree"}, "in_rev-vdW-DF2": {"depth_Å": 0.34, "height_over_the_clean_face's_outermost_atoms_Å": -0.7, "nearest_neighbours_Å": {"Si": [1.74, 1.79], "Mo": [2.1, 2.23]}, "nearest_other_guest_Å": 2.69, "bader_charge_e": -1.89, "largest_move_of_a_film_atom_Å": 0.97, "strain_energy_of_the_film_without_its_guests_on_the_structures_mesh_eV": 3.73, "wavenumbers_cm-1": "415 509 816", "it_and_its_neighbours_Å": "N 0.00 0.00 -0.70; Si 1.26 -1.19 -0.69; Si -0.94 0.74 0.63; Mo -1.71 -0.54 -1.79; Mo 0.81 1.32 -2.31; N -2.56 0.58 -0.10; N 2.96 1.30 0.60; N -0.15 2.33 0.69"}}, "deep": {"energy_over_that_on_the_face_eV": {"rev-vdW-DF2": 2.28, "RPBE": 2.25, "BEEF-vdW": 2.41, "r²SCAN+rVV10": 2.49, "range": "0.24 eV, 10% of their mean size", "signs": "agree"}, "in_rev-vdW-DF2": {"depth_Å": 2.5, "height_over_the_clean_face's_outermost_atoms_Å": -2.52, "nearest_neighbours_Å": {"Si": [1.77, 1.78], "Mo": [1.99, 2.1]}, "nearest_other_guest_Å": 3.07, "bader_charge_e": -1.92, "largest_move_of_a_film_atom_Å": 1.17, "strain_energy_of_the_film_without_its_guests_on_the_structures_mesh_eV": 4.16, "wavenumbers_cm-1": "484 608 723"}}}, "barriers": {"rates": "By transition-state theory for one atom, at kT/h over the highest in free energy of the top and the two states, with no tunnelling or count of equivalent paths. Only that atom vibrates, harmonically and as in rev-vdW-DF2, with modes under 50 cm⁻¹ raised to that. At a top it has the two modes across its own motion.", "°C": [200, 300, 400], "from the face to the shallow state": {"route": "PET-MAD's route has 6 saddles, of which DFT tried the highest 4. DFT tried the tops of 2 routes.", "inward": {"barrier_eV": {"RPBE": 1.0, "BEEF-vdW": 1.14}, "rev-vdW-DF2_zero_point_change_to_the_top_eV": -0.01, "rev-vdW-DF2_prefactor_at_300_°C_per_s": "6.8e+12", "log10_rate_constant_per_s": {"rev-vdW-DF2": [-2.5, 0.2, 2.1], "RPBE": [2.3, 4.1, 5.4], "BEEF-vdW": [0.7, 2.9, 4.4], "r²SCAN+rVV10": [-1.4, 1.1, 2.8], "range": [4.8, 3.9, 3.3]}}, "outward": {"top_over_this_state_eV": {"RPBE": 0.36, "BEEF-vdW": 0.43}}, "top_in_rev-vdW-DF2": {"height_over_the_clean_face's_outermost_atoms_Å": 0.03, "nearest_neighbours_Å": {"Si": [1.7, 1.75], "Mo": [2.2]}, "nearest_other_guest_Å": 2.8, "bader_charge_e": -1.95, "largest_move_of_a_film_atom_Å": 0.95, "strain_energy_of_the_film_without_its_guests_on_the_structures_mesh_eV": 2.63, "wavenumbers_cm-1": "491 793", "it_and_its_neighbours_Å": "N 0.00 0.00 0.03; Si 0.25 1.46 0.87; Si 1.29 -0.42 -1.07; Mo -1.32 -0.11 -1.72; N -1.00 2.57 0.51; N -3.90 1.63 0.38; N 1.61 1.97 1.61"}, "minima_on_its_two_sides_in_rev-vdW-DF2": {"outer": {"is": "with a further guest on another site", "depth_Å": -0.48, "eV_against_the_top_on_the_structures_mesh": -0.09}, "inner": {"is": "with a further guest on another site", "depth_Å": 0.27, "eV_against_the_top_on_the_structures_mesh": -0.64}}}, "from the shallow state to the deep state": {"route": "PET-MAD's route has 2 saddles, of which DFT tried the highest 2.", "inward": {"barrier_eV": {"rev-vdW-DF2": 2.17, "RPBE": 2.22, "BEEF-vdW": 2.33, "r²SCAN+rVV10": 2.6, "range": "0.43 eV, 18% of their mean size"}, "rev-vdW-DF2_zero_point_change_to_the_top_eV": -0.03, "rev-vdW-DF2_prefactor_at_300_°C_per_s": "7.6e+12", "log10_rate_constant_per_s": {"rev-vdW-DF2": [-9.9, -5.9, -3.1], "RPBE": [-10.5, -6.4, -3.5], "BEEF-vdW": [-11.7, -7.4, -4.3], "r²SCAN+rVV10": [-14.5, -9.7, -6.3], "range": [4.6, 3.8, 3.2]}}, "outward": {"barrier_eV": {"rev-vdW-DF2": 0.56, "RPBE": 0.61, "BEEF-vdW": 0.64, "r²SCAN+rVV10": 0.77, "range": "0.21 eV, 33% of their mean size"}, "rev-vdW-DF2_zero_point_change_to_the_top_eV": -0.03, "rev-vdW-DF2_prefactor_at_300_°C_per_s": "8.6e+12", "log10_rate_constant_per_s": {"rev-vdW-DF2": [7.3, 8.3, 9.0], "RPBE": [6.7, 7.8, 8.6], "BEEF-vdW": [6.5, 7.6, 8.5], "r²SCAN+rVV10": [5.0, 6.4, 7.4], "range": [2.3, 1.9, 1.6]}}, "top_in_rev-vdW-DF2": {"depth_Å": 2.41, "height_over_the_clean_face's_outermost_atoms_Å": -2.38, "nearest_neighbours_Å": {"Si": [1.78, 2.12], "Mo": [1.96, 2.01]}, "nearest_other_guest_Å": 3.01, "bader_charge_e": -1.76, "largest_move_of_a_film_atom_Å": 1.25, "strain_energy_of_the_film_without_its_guests_on_the_structures_mesh_eV": 4.09, "wavenumbers_cm-1": "570 722"}, "minima_on_its_two_sides_in_rev-vdW-DF2": {"outer": {"is": "shallow", "depth_Å": 2.13, "eV_against_the_top_on_the_structures_mesh": -0.13}, "inner": {"is": "deep", "depth_Å": 2.5, "eV_against_the_top_on_the_structures_mesh": -0.55}}}}, "doubts": ["Some of these results are doubtful; see the notes after them."], "notes_on_the_results": {"doubts": ["The layer has rebuilt the face, with one of the film's atoms 1.4 Å off its clean site. The film's sites are counted from that form, and other such forms may be lower.", "The state on the face isn't the lowest that was found. A structure with a further guest on another site lies 0.10 eV lower, in rev-vdW-DF2 on the structures' mesh, and such structures weren't sought for themselves.", "The shallow state isn't the lowest that was found. A structure with a further guest on another site lies 0.04 eV lower, in rev-vdW-DF2 on the structures' mesh, and such structures weren't sought for themselves.", "The top before the shallow state has a whole plane of the film shifted sideways by 0.6 Å, so its energy may depend on the slab's size.", "The top before the shallow state may be too high, as another route couldn't be settled in DFT. Its proposed saddle didn't converge.", "The top before the deep state may be too high, as another route couldn't be settled in DFT. The path has a hump, at which no saddle was found."]}, "run_times": ["rev-vdW-DF2 single points on a crystal at several volumes in VASP (9 atoms): 502 s on 16 vCPUs (Intel Xeon).", "RPBE single points on a crystal at several volumes in VASP (9 atoms): 166 s on 16 vCPUs (Intel Xeon).", "BEEF-vdW single points on a crystal at several volumes in VASP (9 atoms): 733 s on 16 vCPUs (AMD EPYC).", "r²SCAN+rVV10 single points on a crystal at several volumes in VASP (9 atoms): 584 s on 16 vCPUs (AMD EPYC).", "a search with the learned potential PET-MAD, 13 runs (58 to 62 atoms): 20 to 6,100 s each on 16 vCPUs (AMD EPYC, Intel Xeon).", "rev-vdW-DF2 relaxation of a slab in VASP, with the learned potential PET-MAD choosing the steps, 29 runs (58 to 62 atoms): 393 to 2,171 s each on 16 vCPUs (AMD EPYC, Intel Xeon).", "rev-vdW-DF2 single point on a slab in VASP, with Bader's charges by critic2, 7 runs (58 to 62 atoms): 383 to 655 s each on 16 vCPUs (AMD EPYC, Intel Xeon).", "RPBE, BEEF-vdW and r²SCAN+rVV10 single points on a slab in VASP, 6 runs (58 to 62 atoms): 1,582 to 2,485 s each on 16 vCPUs (AMD EPYC, Intel Xeon).", "rev-vdW-DF2 test for spin in VASP (58 atoms): 1,044 s on 16 vCPUs (AMD EPYC).", "rev-vdW-DF2 test for spin, force constants of a guest, and single point without it in VASP, 5 runs (62 atoms): 1,264 to 2,454 s each on 16 vCPUs (AMD EPYC, Intel Xeon).", "rev-vdW-DF2 search for a saddle in VASP, with the learned potential PET-MAD choosing the steps, 7 runs (62 atoms): 940 to 2,081 s each on 16 vCPUs (AMD EPYC, Intel Xeon).", "rev-vdW-DF2 band between two minima in VASP, with the learned potential PET-MAD choosing the steps, 3 runs (62 atoms): 1,886 to 12,022 s each on 32 vCPUs (AMD EPYC, Intel Xeon).", "rev-vdW-DF2 relaxations from a saddle's two sides in VASP, with the learned potential PET-MAD choosing the steps, 2 runs (62 atoms): 1,170 to 1,433 s each on 16 vCPUs (AMD EPYC, Intel Xeon).", "rev-vdW-DF2 relaxation of a molecule, and its single points in four functionals, in VASP, 2 runs (2 to 4 atoms): 132 to 197 s each on 16 vCPUs (AMD EPYC, Intel Xeon)."]}